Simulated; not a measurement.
{"property": "core-level binding energies and their shifts (XPS)", "surface": "bare amorphous Al₂O₃", "species": "H2S (hydrogen sulfide), after a reaction on the surface. It is split into SH (bonded to the surface's Al) and H (bonded to the surface's O). Within the adsorbate 1 S–H bond opened.", "structure_from": "r²SCAN+rVV10 in our DFT code relaxed it, after a search with a learned potential. That search was for the whole adsorbate and met this product on the way, so other products may lie lower, and the barrier to it wasn't calculated. In that functional it lies at -1.78 eV from the clean slab and the free adsorbate.", "series": ["Core levels of the products of the adsorption of the hydrides of Si, P, S and Cl on bare amorphous Al₂O₃, changing the element", "Core levels of the products of the adsorption of H2S on bare Al₂O₃, changing its form and face", "Core levels of the products of the adsorption of H2S on amorphous Al₂O₃, changing how the surface is ended"], "slab": "The slab was cut from a glass that the learned potential PET-MAD-S 1.6 quenched from the melt, and that r²SCAN+rVV10 relaxed to zero stress. Its lower part is held, and carries three split water molecules. That potential placed the water, and annealed the slab, and r²SCAN+rVV10 then chose among several forms. Here its cell has 36 Al, 57 O, 8 H and S in all, on 1.11 nm², which makes 0.90 of the added species per nm². This is one patch of 1.1 nm² of one glass, whose sites differ from each other and from other patches'.", "definition": "A binding energy is the energy that takes one electron out of that atom's core shell, with the other electrons relaxed and the nuclei held, as in the main line of an X-ray photoelectron spectrum (XPS). It counts from the clean face's vacuum level, with the substrate's own lines held where they are on the clean face, as spectra are aligned in practice. A measured spectrum counts from the sample's Fermi level, and so lies several eV lower, so it's the distances between the lines here, the substrate's included, that compare with one. A shift is this line less the other, so that a positive one is a higher binding energy. Its initial-state part is the change in the depth of the shell's Kohn–Sham level without a hole, and its final-state part is the rest, which is negative where the hole is better screened. Satellites, multiplets and vibrations are left out.", "method": "Plane-wave PAW DFT in VASP 6.6.1, in r²SCAN, HSE06 and PBEsol, all on that one structure, with a cutoff of 450 eV, real-space projectors, Gaussian smearing of 0.05 eV, the Γ point, and the Coulomb kernel cut off across the vacuum. The PAW files are Al_GW, O, H and S_GW. Each energy is the difference of two self-consistent total energies, with and without the hole (ΔSCF). The hole is spherical and has no spin, and the rest of the core is frozen. The runs have no spin. The electron leaves the slab. Our own classical correction turns the thin slab, with a hole in every cell, into a thick solid with one hole. It treats the hole as a charge in a layered dielectric (after Komsa and Pasquarello, Phys. Rev. Lett. 110, 095505, 2013), whose permittivity is the slab's own answer to a field in r²SCAN. With a hole the bands' fillings are held, with few or no empty bands, so VASP's warnings of too few bands and of their order are expected. The energy is minimised until a step gains under 3 meV, or for at most 16 steps (twice, if those still gain over 30), in PBEsol from the ground state's orbitals, and then in each other functional from the last one's. That aims at the state which grows out of the ground state, though where the hole pulls an empty level down, electrons can drift into it. Charges are Bader's, from critic2, and count the hole's own. They're only a rough guide to a shift, since a hole makes its atom's basin swell, and the border between two atoms of one element moves easily. So a species' gain of Bader electrons overstates what the hole draws from the slab, most of all where its atom is bonded to the surface. A bond here is a distance within about 0.4 Å of the sum of two covalent radii.", "scale": "The calculation gives only differences, so each functional is made to match one measured line of each element, which no shift depends on: S 2p3/2 at 170.2 eV in H2S gas (as given by Jolly, 1980); Al 2p3/2 at 72.7 eV from the Fermi level in aluminium (as given by Preobrajenski et al., 2021), with HSE06 made to match r²SCAN on AlCl3 gas instead; O 1s at 539.9 eV in H2O gas (as given by Ozaki et al., 2016). ", "known_errors": "Our lab check was on OH, water and small molecules on oxides, half of them on TiO₂. r²SCAN missed 14 measured shifts between two lines of one element in one sample by 0.30 eV on average, or 11% of their mean size (HSE06 by 0.31 eV and PBEsol by 0.29 eV), and by 1.1 at most, and had the right sign in 14 of the 14 of 0.2 eV or more. It missed 4 distances between lines of unlike elements by 0.34 eV on average, or 0.16% (HSE06 by 0.26 eV and PBEsol by 0.53 eV), and by 0.5 at most. That met our own marks. It had no case like this one, with such a species on this sort of substrate, so these values' errors may be larger. The scale of Al is set in a metallic crystal, and carries over to other materials less well. On such scales r²SCAN's binding energies of gases were off from measurements by -0.1 to +0.1 eV for Sn, -1.2 to -0.3 eV for Ti, -1.1 to -0.3 eV for Cr, +0.3 to +0.4 eV for Fe and +0.2 to +0.9 eV for Co (at most 0.3%), and no other element was tested. A distance between such a line and another element's has that error too, and shifts between like compounds should be surer. On the molecules by which we chose the PAW files, r²SCAN's shifts differed on average from those of all-electron PySCF, whose whole core relaxes, by 0.29 eV for S (6%; 6 molecules; 0.05 eV in the final-state part alone), 0.15 eV for Al (6%; 6 molecules; 0.09 eV in the final-state part alone) and 0.03 eV for O (2%; 8 molecules; 0.05 eV in the final-state part alone). In tests on a few insulators and semiconductors, a line moved by 0.03 eV on average and 0.16 at most with the holes twice as far apart, at the same coverage (21 holes, in PBEsol); by 0.03 eV on average and 0.10 at most with a thicker slab (9 holes, in PBEsol); by 0.01 eV on average and 0.08 at most with a finer k-mesh (15 holes, in PBEsol); by 0.03 eV on average and 0.13 at most with a cutoff of 600 eV and exact projectors (9 holes, in r²SCAN). Between our thin slabs of one compound, the distance of the substrate's own lines from each other varies by up to about 0.4 eV (0.7 in SrTiO₃). No shift of a surface species from a free molecule was checked against measurements, and such a one also has the error of the face's vacuum level. The lines are for this coverage, and include the field of the species in the other cells. In three PBEsol tests outside metals, a quarter of the coverage moved a line by 0.14 to 0.37 eV, or 14 to 27% of the species' change to the vacuum level. A line also depends on its structure: bonds 0.02 Å shorter moved one molecule's Hf 4f by 0.22 eV.", "substrate": {"about": "Its own lines are of a hole on one atom near the clean slab's middle, which is only 4 Å under its outermost atoms, moved by their initial-state shifts to the mean of that element's atoms there.", "binding_energy_eV": {"Al 2p3/2": {"r²SCAN": 80.01, "HSE06": 79.96, "PBEsol": 79.77}, "O 1s": {"r²SCAN": 536.87, "HSE06": 536.83, "PBEsol": 536.89}}, "standard_deviation_of_those_atoms'_levels_in_r²SCAN_eV": {"Al": 0.31, "O": 0.49}, "electronic_permittivity_in_the_slab's_middle_in_r²SCAN": 2.8, "change_of_the_vacuum_level_from_the_clean_face's_in_r²SCAN_eV": 0.09}, "lines": [{"line": "S 2p3/2", "atom": "S1", "which_is": "S in SH, bonded to H, and to Al of the surface", "atoms_like_it_with_itself": 1, "bond_lengths_ang": {"H": [1.34], "surface Al": [2.21]}, "height_over_the_clean_face's_outermost_heavy_atom_ang": 2.0, "binding_energy_eV": {"r²SCAN": 167.66, "HSE06": 167.67, "PBEsol": 167.7}, "shifts": [{"from": "free H2S's S bonded to 2 H", "eV": {"r²SCAN": -2.54, "HSE06": -2.53, "PBEsol": -2.5}, "initial-state_part_in_r²SCAN_eV": -0.97, "final-state_part_in_r²SCAN_eV": -1.57}], "in_r²SCAN": {"bader_charge_without_and_with_the_hole_e": [-0.74, -0.36], "species'_gain_of_bader_electrons_with_the_hole": 0.16, "correction_for_the_hole's_images_already_included_eV": 3.07}}, {"line": "Al 2p3/2", "atom": "Al2", "which_is": "surface Al bonded to 3 O, and to S of the species", "atoms_like_it_with_itself": 1, "bond_lengths_ang": {"O": [1.71, 1.8, 1.83], "species S": [2.21]}, "height_over_the_clean_face's_outermost_heavy_atom_ang": 0.0, "binding_energy_eV": {"r²SCAN": 79.58, "HSE06": 79.54, "PBEsol": 79.42}, "shifts": [{"from": "the substrate's own line", "eV": {"r²SCAN": -0.43, "HSE06": -0.43, "PBEsol": -0.36}, "initial-state_part_in_r²SCAN_eV": -0.57, "final-state_part_in_r²SCAN_eV": 0.14}], "in_r²SCAN": {"bader_charge_without_and_with_the_hole_e": [2.44, 2.74], "correction_for_the_hole's_images_already_included_eV": 2.87}}, {"line": "O 1s", "atom": "O3", "which_is": "surface O bonded to H and 2 Al", "atoms_like_it_with_itself": 1, "bond_lengths_ang": {"H": [0.96], "Al": [1.83, 1.89]}, "height_over_the_clean_face's_outermost_heavy_atom_ang": 0.0, "binding_energy_eV": {"r²SCAN": 538.9, "HSE06": 538.86, "PBEsol": 538.85}, "shifts": [{"from": "the substrate's own line", "eV": {"r²SCAN": 2.03, "HSE06": 2.04, "PBEsol": 1.96}, "initial-state_part_in_r²SCAN_eV": 1.2, "final-state_part_in_r²SCAN_eV": 0.83}], "in_r²SCAN": {"bader_charge_without_and_with_the_hole_e": [-1.49, -0.89], "correction_for_the_hole's_images_already_included_eV": 2.82}}], "agreement_of_the_functionals": {"shifts_whose_sign_they_agree_on": 3, "shifts_whose_sign_they_disagree_on": 0, "their_mean_span": "0.06 eV, or 4% of the shifts' mean size"}, "clean_face's_top_atoms'_binding_energies_in_r²SCAN_eV": ["O bonded to 3 Al, 0.7 Å deep: 536.45", "O bonded to 3 Al, 1.3 Å deep: 537.56", "Al bonded to 4 O, 1.8 Å deep: 80.06", "O bonded to 2 Al, 1.2 Å deep: 535.84", "O bonded to 2 Al, 0.9 Å deep: 536.95", "Al bonded to 5 O, 0.9 Å deep: 79.80", "Al bonded to 5 O, 2.2 Å deep: 80.39", "Al bonded to 3 O, 0.5 Å deep: 79.98"], "structure": {"about": "In Å, with z along the outward normal. The atoms with lines are numbered, and the rest of the species and the slab's nearest atoms follow.", "cell_ang": [[10.363, 0.0, 0.0], [-0.074, 10.699, 0.0], [0.0, 0.0, 23.0]], "atoms": ["S1 0.00 0.00 0.00", "Al2 -0.77 0.40 -2.03", "O3 -2.60 0.36 -2.00", "H -0.68 -1.15 0.14", "H -3.01 1.01 -1.43", "O 0.01 1.74 -2.75", "O -0.35 -0.86 -3.23", "Al -3.74 -0.76 -3.03", "O -2.72 -2.17 -2.65", "O -4.94 0.65 -3.20", "O -2.88 -0.59 -4.58", "Al 1.34 -1.03 -3.67", "Al 1.59 1.97 -3.36", "Al -1.50 -1.78 -4.19", "O -2.87 2.63 -4.29", "Al -4.51 1.92 -4.27", "O 2.47 0.32 -3.18"]}, "run_times": ["the ground state of a slab in VASP, in PBEsol and then r²SCAN and then HSE06, with its answer to a field (102 atoms): 809 s on 16 vCPUs (AMD EPYC).", "a core hole of a slab in VASP, in PBEsol and then r²SCAN and then HSE06, 3 runs (102 atoms): 358 to 546 s each on 16 vCPUs (AMD EPYC)."]}